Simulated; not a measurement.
{"formula": "Zn2SnSb2", "space_group": "I4cm", "property": "band gap", "method": {"name": "HSE06, without phonons or spin–orbit coupling, but for the values that name the coupling", "program": "dft", "known_error": "In our tests HSE06 closed several narrow gaps, of up to 0.3 eV, and an optical one of 0.75 eV. A zero can also be false where the real crystal has a lower symmetry."}, "structure": {"cell": {"a": 8.463, "c": 6.991}, "sites": [["Zn", "8c", 0.1145, 0.6145, 0], ["Sn", "4a", 0, 0, 0.0719], ["Sb", "8c", 0.1768, 0.6768, 0.6431]], "relaxed_in": "r²SCAN+rVV10", "starting_structure": "a calculated one from the Alexandria database"}, "values": {"band_gap_eV": 0.0, "band_gap_with_spin_orbit_eV": 0.0}, "ground_state": {"method": "r²SCAN+rVV10", "program": "dft", "energy_above_hull_meV_per_atom": 112, "band_gap_eV": 0.0, "band_gap_with_spin_orbit_eV": 0.0, "magnetic_order": "none"}, "notes_on_the_results": {"notes": ["When HSE06 is made self-consistent with spin–orbit coupling, there is still no gap."]}, "run_times": {"this_property": ["HSE06 single point with band energies (10 atoms, 4×4×4 k-mesh, bands at 6 k-points): 24 s on 16 vCPUs (AMD EPYC).", "r²SCAN+SOC single point with band energies (10 atoms, 5×5×5 k-mesh, with a search for the band edges over many further k-points): 64 s on 16 vCPUs (Intel Xeon).", "HSE06+SOC single point with band energies (10 atoms, 4×4×4 k-mesh, bands at 3 k-points): 9.7 min on 32 vCPUs (Intel Xeon).", "r²SCAN single point, 2 runs (10 atoms): 11 s (45 k-points) and 43 s (7×7×7 k-mesh) on 4 vCPUs (Intel Xeon).", "r²SCAN single point with band energies (10 atoms, 192 k-points, bands at 94 k-points): 11 s on 16 vCPUs (AMD EPYC).", "Together these used 5.7 vCPU-hours."]}}